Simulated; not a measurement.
{"formula": "SrPdBi2", "space_group": "P4/nmm", "property": "orbital make-up of the electronic states", "method": {"name": "r²SCAN+rVV10, with Löwdin's projections of the states", "program": "our DFT code", "known_error": "In our tests on 61 crystals, our DFT code and VASP agreed within 0.05 eV on a centre and 1 point on a share nine times in ten, but another choice of orbitals often changes a share by 10 to 60% of itself, and typically moves a centre by 0.1 eV, or by 0.3 for an early metal's d and 0.7 for a metal's p."}, "notes": ["Our DFT code projects the states on free atoms' orbitals, made orthogonal by Löwdin's method, and our own script averages over energy, so counts and shares are approximate.", "A shell's centre is the mean energy of the middle 80% of its filled states, over all its element's atoms, and its marks are the means around their 10% and 90% points. Its count includes its share of the bonds, so a formally empty shell has one too.", "Energies are from the Fermi level, and states are counted down to −12 eV, or −17 for Bi 6s and Bi 6p. A shell may have gaps between its marks, so its centre is a mean and needn't be a level. Weight in a distant band can pull a mark far out, and the centre too.", "Densities of states are of both spins, and are converged to about 5%, except beside narrow peaks and in dips. Those at the Fermi level are averaged over about 0.1 eV, so beside a steep edge they take in its tail.", "The rest of the states lies in shells that aren't named, such as most elements' outer s, or in no orbital, as between the atoms. Most metals' empty p shells aren't projected on, so their neighbours' counts and shares take in part of that weight.", "The empty d shell of Sr is projected on for the shares, and not for the counts.", "The d shell of Sr is wide enough to take in part of the neighbours' states, so its weight at the Fermi level can be too high.", "These states are calculated without spin–orbit coupling, which would split Bi 6p."], "structure": {"origin_choice": 2, "cell": {"a": 4.683, "c": 10.279}, "sites": [["Sr", "2c", 0.25, 0.25, 0.2428], ["Pd", "2a", 0.75, 0.25, 0], ["Bi", "2b", 0.75, 0.25, 0.5], ["Bi", "2c", 0.25, 0.25, 0.8583]], "relaxed_in": "r²SCAN+rVV10", "starting_structure": "a calculated one from the Alexandria database"}, "values": {"filled_shells": {"Pd 4d": {"electrons_per_atom": 9.4, "centre_eV": -3.05, "lower_mark_eV": -4.2, "upper_mark_eV": -1.6}, "Bi 6s": {"electrons_per_atom": 1.8, "centre_eV": -10.89, "lower_mark_eV": -11.8, "upper_mark_eV": -6.7}, "Bi 6p": {"electrons_per_atom": 3.7, "centre_eV": -2.38, "lower_mark_eV": -4.5, "upper_mark_eV": -0.5}}, "states_at_the_fermi_level_per_eV_per_atom": 0.52, "mean_states_per_eV_per_atom_in_ranges_from_the_fermi_level": {"−1.5 to 0 eV": 0.65, "−0.3 to 0 eV": 0.57, "0 to 0.3 eV": 0.49, "0 to 1.5 eV": 0.42}, "shares_at_the_fermi_level_percent": {"Bi 6p": 56, "Sr 4d": 19, "Pd 4d": 18, "Bi 6s": 2, "the rest": 4}, "states_at_the_fermi_level_per_eV_per_atom_of_its_element": {"Sr 4d": 0.4, "Pd 4d": 0.38, "Bi 6s": 0.024, "Bi 6p": 0.58}}, "ground_state": {"method": "r²SCAN+rVV10", "program": "our DFT code", "energy_above_hull_meV_per_atom": 32, "magnetic_order": "none"}, "notes_on_the_results": {"notes": ["Within 1.5 eV of the Fermi level the density of states, per eV and atom and averaged over about 0.1 eV, is highest (0.78) at −1.05 eV. Within 1.5 eV of the Fermi level it is lowest (0.26) at the upper end of that range."]}, "run_times": {"this_property": ["Our DFT code, r²SCAN+rVV10 single point with density of states, 2 runs (8 atoms, 256 k-points, 1,372-point k-mesh for the density of states): 17 to 19 s each on 16 vCPUs (AMD EPYC).", "Of these, the runs added for the analysis of the shells (methods run: r²SCAN+rVV10) used 4.5 vCPU-minutes.", "Of these, the runs added for the analysis of the Fermi level (methods run: r²SCAN+rVV10) used 5.1 vCPU-minutes.", "A calculation may also rest on runs that weren't added for it."]}}